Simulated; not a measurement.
{"material": "Hf0.5Zr0.5O2 with Al on 9.38% of the cation sites and P on 9.38% of the cation sites, stress-free", "series": ["Hf0.5Zr0.5O2 with n Al on cation sites and n P on cation sites, in a cell of 32 formula units, stress-free: the number n changes", "Fluorite oxides with 3 Al on cation sites and 3 P on cation sites, in a cell of 32 formula units, stress-free: the host changes", "Hf0.5Zr0.5O2 with 3 X on cation sites and 3 P on cation sites, in a cell of 32 formula units, stress-free: the element X changes"], "method": "Plane-wave PAW DFT in our DFT code, with static nuclei, in a neutral periodic cell of 32 formula units, Hf13Zr13Al3P3O64. Structures were searched with the learned potential PET-MAD, which also proposed the steps, and relaxed on r²SCAN+rVV10's forces at the k-point (¼, ¼, ¼). Values in r²SCAN, PBEsol and LDA are each relaxed again in that functional, on its own lattice, and HSE06's are single points on the r²SCAN+rVV10 structures. Energies, gaps and charges are taken on four k-points that include Γ, after a search for lower electronic states, which also tries spin in the main method, and in the others if the gap is narrow. A gap is between the last filled and the first empty level there, a defect's included. The smooth cutoff is centred at 570 eV, or 510 eV in HSE06. The cell's edges are free and its angles held, but for the monoclinic phase's own. The polar phase's long axis is a, its polar and spacer layers alternate along b, and its polar axis is c. Space groups are those of the pure oxides. Each phase was tested for a plateau by relaxing its atoms further, towards 0.001 eV/Å, and then its cell if they moved, and any fall of over 0.5 meV per formula unit was kept. The cations are in one fixed quasi-random arrangement. Coordinations are Hoppe's effective ones, with their weighted bond lengths. The search for the tetragonal phase leans against forms in which Hf and Zr lose their eighth bond, and of two searches for a sevenfold phase, one that keeps it whole is preferred to one that half collapses. Two cells' levels are lined up by the mean electrostatic potential at their O atoms. There is no vibrational, surface or interface energy.", "known_errors": ["The checks against measurements give mean differences, for r²SCAN+rVV10 unless another method is named. Our marks were set beforehand. A value's is in brackets, and changes between compositions or stresses have to be within 50% of their size, with 80% going the right way.", "The polar phase's lattice constants, against measured ones of HfO2 with Ce, Y or Zr and of ZrO2: 0.6% off on 16 values (mark 1%). This met our marks.", "The HSE06 gap, against a film of Hf0.5Zr0.5O2: 6% too high on 1 value (mark 10%). This met our marks.", "The tetragonal phase's energy over the monoclinic's at 0 K, against the heats of that change in hot HfO2 and ZrO2: 28% too high on 2 values (mark 30%); the change is 98% off. This missed our marks.", "Whether the dopants with which one lab found a high remanent polarisation (Y, La, Sr, Ba, Nd, Sm and Er) favour polar over monoclinic HfO2, at 6.25%, more than those with a low one (Al, Ga, In, Mg, Co and Ni): 42 of 42 pairs go the right way. This met our marks. The order within either group wasn't tested.", "Which way HfO2's phases move with more Y, Sr, Ba, Mg or Ce, against experiment: 5 of 6 go the right way. This met our marks. The wrong one is Mg's.", "Other dopants weren't checked, nor the effects of vacancies or strain.", "VASP's r²SCAN+rVV10 differs by 6% on 23 energies (of 36 meV per formula unit on average).", "In undoped crystals, on 33 energies (of 47 meV per formula unit on average), the differences from the RPA are 6% for r²SCAN+rVV10, 33% for r²SCAN, 13% for PBEsol, 35% for LDA and 50% for HSE06.", "A doped cell's stress-free phases are searched twice, the second time harder. So a lower form may remain.", "Another quasi-random arrangement of the dopants changed 84 energies between phases by 24% on average, and 28 meV per formula unit at most."], "doubts": ["Some of these results are doubtful; see the notes after them."], "energy_over_the_monoclinic_phase_meV_per_formula_unit": {"antipolar orthorhombic (Pbca)": {"r²SCAN+rVV10": 146.5, "r²SCAN": 163.8, "PBEsol": 151.1, "LDA": 140.6, "HSE06": 178.3, "methods_agree_on_the_sign": "yes"}, "tetragonal (P4₂/nmc)": {"r²SCAN+rVV10": -83.6, "r²SCAN": -63.4, "PBEsol": -62.9, "LDA": -85.1, "HSE06": -51.5, "methods_agree_on_the_sign": "yes"}}, "lowest_of_these": {"r²SCAN+rVV10": "tetragonal", "r²SCAN": "tetragonal", "PBEsol": "tetragonal", "LDA": "tetragonal", "HSE06": "tetragonal"}, "r²SCAN+rVV10_over_the_polar_phase_in_two_other_quasi_random_arrangements_searched_once_meV_per_formula_unit": ["no polar phase was found", "no polar phase was found"], "phases": {"polar orthorhombic (Pca2₁)": {"search": "PET-MAD relaxed 27 starts, of which 0 kept this phase, and r²SCAN+rVV10 refined 2.", "not_found": "In r²SCAN+rVV10 it relaxed to a structure nearer to the tetragonal phase. It ended 0.47 Å rms from the pure tetragonal phase, with 11 atoms over 0.7 Å from its sites, and 23% of the way to the polar phase. That end lies at -35.6 meV per formula unit from the monoclinic phase."}, "monoclinic (P2₁/c)": {"search": "PET-MAD relaxed 99 starts, of which 88 kept this phase, and r²SCAN+rVV10 refined 4.", "r²SCAN+rVV10": {"a_b_c_A": [5.337, 5.146, 5.042], "angles_deg": [90.0, 90.0, 98.6], "volume_per_cation_site_A3": 34.22, "by_element": {"Al": {"coordination": 5.1, "bond_A": 1.915, "bader_charge_e": 2.6}, "Hf": {"coordination": 6.4, "bond_A": 2.11, "bader_charge_e": 2.72}, "Zr": {"coordination": 6.2, "bond_A": 2.119, "bader_charge_e": 2.68}, "P": {"coordination": 4.0, "bond_A": 1.551, "bader_charge_e": 3.87}, "O": {"coordination": 2.7, "bond_A": 1.985, "bader_charge_e": -1.4}}}, "r²SCAN": {"a_b_c_A": [5.354, 5.162, 5.054], "angles_deg": [90.0, 90.0, 98.7]}, "PBEsol": {"a_b_c_A": [5.325, 5.143, 5.052], "angles_deg": [90.0, 90.0, 99.0]}, "LDA": {"a_b_c_A": [5.274, 5.095, 5.015], "angles_deg": [90.0, 90.0, 99.1]}, "gap_eV": {"r²SCAN+rVV10": 4.07, "r²SCAN": 4.08, "PBEsol": 3.57, "LDA": 3.55, "HSE06": 5.2}}, "antipolar orthorhombic (Pbca)": {"search": "PET-MAD relaxed 43 starts, of which 32 kept this phase, and r²SCAN+rVV10 refined 2.", "r²SCAN+rVV10": {"a_b_c_A": [5.201, 4.953, 5.117], "volume_per_cation_site_A3": 32.95, "by_element": {"Al": {"coordination": 4.7, "bond_A": 1.884, "bader_charge_e": 2.59}, "Hf": {"coordination": 6.5, "bond_A": 2.12, "bader_charge_e": 2.73}, "Zr": {"coordination": 6.3, "bond_A": 2.131, "bader_charge_e": 2.68}, "P": {"coordination": 3.9, "bond_A": 1.562, "bader_charge_e": 3.83}, "O": {"coordination": 2.8, "bond_A": 1.997, "bader_charge_e": -1.4}}}, "r²SCAN": {"a_b_c_A": [5.219, 4.972, 5.135]}, "PBEsol": {"a_b_c_A": [5.199, 4.95, 5.111]}, "LDA": {"a_b_c_A": [5.147, 4.905, 5.063]}, "gap_eV": {"r²SCAN+rVV10": 3.88, "r²SCAN": 3.92, "PBEsol": 3.41, "LDA": 3.34, "HSE06": 5.02}}, "tetragonal (P4₂/nmc)": {"search": "PET-MAD relaxed 67 starts, of which 50 kept this phase, and r²SCAN+rVV10 refined 3.", "r²SCAN+rVV10": {"a_b_c_A": [5.091, 5.17, 4.965], "volume_per_cation_site_A3": 32.67, "by_element": {"Al": {"coordination": 5.5, "bond_A": 1.92, "bader_charge_e": 2.6}, "Hf": {"coordination": 6.4, "bond_A": 2.123, "bader_charge_e": 2.73}, "Zr": {"coordination": 6.3, "bond_A": 2.124, "bader_charge_e": 2.69}, "P": {"coordination": 4.0, "bond_A": 1.555, "bader_charge_e": 3.88}, "O": {"coordination": 2.8, "bond_A": 1.99, "bader_charge_e": -1.41}}, "rms_shift_from_the_pure_phase_A": 0.4, "share_of_Hf_and_Zr_with_eight_bonds_of_those_that_vacancies_allow": 0.5}, "r²SCAN": {"a_b_c_A": [5.105, 5.188, 4.976]}, "PBEsol": {"a_b_c_A": [5.089, 5.162, 4.963]}, "LDA": {"a_b_c_A": [5.046, 5.109, 4.925]}, "gap_eV": {"r²SCAN+rVV10": 4.26, "r²SCAN": 4.26, "PBEsol": 3.76, "LDA": 3.77, "HSE06": 5.43}}, "non-polar orthorhombic (Pbcn)": {"search": "PET-MAD relaxed 51 starts, of which 47 kept this phase, and r²SCAN+rVV10 refined 4.", "not_found": "In r²SCAN+rVV10 it relaxed to a structure nearer to the tetragonal phase. It ended 0.41 Å rms from the pure tetragonal phase, with 6 atoms over 0.7 Å from its sites, and 37% of the way to the Pbcn phase. That end lies at +90.4 meV per formula unit from the monoclinic phase."}}, "r²SCAN+rVV10_structure_of_the_polar_start's_end": {"cell_A": [[10.198, 0.0, 0.0], [0.0, 10.074, 0.0], [0.0, 0.0, 10.121]], "fractional_positions": {"Al": "0.0076 0.0132 0.0396; 0.5036 0.2665 0.2843; 0.5073 0.4783 0.5264", "Hf": "0.9849 0.9907 0.4962; 0.0111 0.2500 0.7635; 0.9797 0.5051 0.5243; 0.0006 0.7649 0.2599; 0.2475 0.2799 0.5041; 0.2398 0.7266 0.5106; 0.4926 0.2605 0.7825; 0.5206 0.4994 0.0252; 0.4915 0.7414 0.2733; 0.7658 0.0136 0.7779; 0.7427 0.2532 0.0160; 0.7582 0.2447 0.5260; 0.7875 0.7738 0.0140", "Zr": "0.9880 0.2445 0.2615; 0.0161 0.5149 0.0159; 0.0051 0.7825 0.7517; 0.2637 0.0207 0.2845; 0.2505 0.0201 0.7751; 0.2420 0.2537 0.0362; 0.2551 0.4982 0.7592; 0.2612 0.7673 0.0149; 0.5242 0.9964 0.0193; 0.4995 0.0075 0.5203; 0.7313 0.9814 0.2799; 0.7649 0.5189 0.7920; 0.7123 0.7174 0.5292", "P": "0.2387 0.5134 0.2585; 0.4534 0.7768 0.7580; 0.7349 0.4821 0.2841", "O": "0.1315 0.1053 0.1517; 0.1082 0.1553 0.4022; 0.1632 0.1530 0.6617; 0.1003 0.1124 0.9058; 0.0810 0.3554 0.1213; 0.1661 0.4210 0.3580; 0.1100 0.3915 0.6199; 0.1336 0.3699 0.8746; 0.1389 0.6026 0.1819; 0.0680 0.6570 0.4254; 0.1304 0.6394 0.6725; 0.1776 0.6050 0.9314; 0.1094 0.8539 0.1039; 0.1167 0.9010 0.3580; 0.1164 0.8916 0.6105; 0.1711 0.8536 0.8560; 0.3690 0.1818 0.1966; 0.3412 0.1055 0.4524; 0.4303 0.0785 0.6952; 0.3574 0.1180 0.9310; 0.3221 0.4348 0.1612; 0.4178 0.3597 0.4137; 0.3435 0.3347 0.6741; 0.3843 0.3880 0.9166; 0.4221 0.6632 0.0936; 0.3176 0.6222 0.3314; 0.3472 0.5658 0.5759; 0.4241 0.6371 0.8086; 0.3750 0.9095 0.1457; 0.3727 0.8581 0.4018; 0.3502 0.8310 0.6592; 0.4229 0.8638 0.8828; 0.6541 0.0941 0.1310; 0.5884 0.1311 0.3759; 0.6729 0.0734 0.6106; 0.6121 0.1357 0.8901; 0.5730 0.3330 0.1271; 0.6614 0.3829 0.3763; 0.5878 0.3196 0.6142; 0.6311 0.3855 0.8787; 0.6369 0.5668 0.2037; 0.5543 0.6316 0.4300; 0.6363 0.5607 0.6391; 0.6646 0.6239 0.9464; 0.6301 0.8360 0.1540; 0.6210 0.8701 0.4120; 0.5829 0.8112 0.6868; 0.6693 0.9009 0.9120; 0.8978 0.1550 0.1030; 0.8529 0.1111 0.3727; 0.9131 0.1343 0.6200; 0.8472 0.1710 0.8562; 0.8221 0.3970 0.1914; 0.9161 0.3464 0.4248; 0.8550 0.3774 0.6656; 0.8752 0.4019 0.9323; 0.9011 0.6471 0.1287; 0.8119 0.5786 0.3781; 0.8733 0.6366 0.6330; 0.9059 0.6520 0.8784; 0.8798 0.9076 0.1536; 0.8688 0.8457 0.3986; 0.8575 0.8826 0.6492; 0.9183 0.9111 0.9044"}}, "notes_on_the_results": {"doubts": ["The cell that is listed as tetragonal is so only on average. It has distorted with the cell's own period, and only 50% of the Hf and Zr that could have eight bonds keep them. An undistorted tetragonal phase would lie higher."]}, "run_times": ["one phase's search with PET-MAD, and its r²SCAN+rVV10 relaxations in our DFT code, 20 runs (96 atoms): 283 to 2,793 s each on 8 vCPUs (AMD EPYC, Intel Xeon).", "tighter r²SCAN+rVV10 relaxations of the phases in our DFT code, 6 runs (96 atoms): 72 to 235 s each on 8 vCPUs (AMD EPYC, Intel Xeon).", "r²SCAN+rVV10 single points in our DFT code, with a search for lower electronic states and Bader charges (96 atoms): 990 s on 8 vCPUs (Intel Xeon).", "the phases, bands and saddle relaxed again in r²SCAN, in our DFT code, with steps from PET-MAD (96 atoms): 172 s on 8 vCPUs (Intel Xeon).", "tighter r²SCAN relaxations of the phases in our DFT code (96 atoms): 326 s on 8 vCPUs (Intel Xeon).", "r²SCAN single points in our DFT code, with a search for lower electronic states (96 atoms): 205 s on 8 vCPUs (AMD EPYC).", "the phases, bands and saddle relaxed again in PBEsol, in our DFT code, with steps from PET-MAD (96 atoms): 294 s on 8 vCPUs (Intel Xeon).", "tighter PBEsol relaxations of the phases in our DFT code (96 atoms): 194 s on 8 vCPUs (Intel Xeon).", "PBEsol single points in our DFT code, with a search for lower electronic states (96 atoms): 52 s on 8 vCPUs (AMD EPYC).", "the phases, bands and saddle relaxed again in LDA, in our DFT code, with steps from PET-MAD (96 atoms): 177 s on 8 vCPUs (AMD EPYC).", "tighter LDA relaxations of the phases in our DFT code (96 atoms): 148 s on 8 vCPUs (Intel Xeon).", "LDA single points in our DFT code, with a search for lower electronic states (96 atoms): 168 s on 8 vCPUs (Intel Xeon).", "HSE06 single points in our DFT code, with a search for lower electronic states (96 atoms): 1,462 s on 16 vCPUs (AMD EPYC)."]}